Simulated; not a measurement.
{"conductor": "Os (hcp)", "space_group": "P6_3/mmc (194)", "shape": "a free-standing wire along [0001]", "atoms_in_the_bare_cut's_repeat": "Os24", "nominal_diameter_nm_at_r²SCAN's_lattice": 1.0, "series": ["The wires of Os (hcp) along [0001]"], "about": "The ballistic conductance counts the channels that are open along the current, with the atoms at rest. It's the most that this perfect periodic structure could pass, with ideal contacts, and isn't a resistivity: a real line conducts far less once it's longer than a mean free path, and roughness can scatter its surface's states most.", "method": "Plane-wave PAW DFT in VASP, in r²SCAN, PBEsol, RPBE and PBEsol+SOC, at 450 eV, with the datasets Os, about 11 Å of vacuum and no dipole correction. The structure is r²SCAN's, and in PBEsol and RPBE it's scaled evenly to that method's own bulk volume, without being relaxed again. PBEsol+SOC adds spin–orbit coupling to PBEsol's converged potential, without further self-consistency. The self-consistent run, which gives the work function, has a Gaussian smearing of 0.06 eV, and k-points that span 60 Å or more. In its fixed potential we took the bands and their slopes at 45 k-points in r²SCAN, on a mesh that is 3 times as fine near the Fermi level. Our own script then continued each level linearly across its cell of that mesh, found the chemical potential at 300 K, and averaged the number of open channels over the electrons' energies. The bulk's values are calculated likewise, along the same direction. The nominal diameter and cross-section are those of a cylinder that holds the conductor's atoms at the bulk's mean volume for an atom. The excess energy is at 0 K, over as much of the bulk crystal as its atoms make. 1 fΩ m² is 10⁻¹⁵ Ω m², and one quantum is 77.5 µS.", "structure_found_by": "Of the round cuts of about this diameter through the crystal, we took the one that breaks the fewest bonds for its girth, by a count of bonds and not by DFT. It keeps r²SCAN's bulk lattice along its axis, in the shortest repeat. PBEsol relaxed all its atoms, both as cut and from a shaken start with no symmetry. The shaken one ended 0.151 eV lower, and r²SCAN then relaxed that. Longer repeats and other packings weren't searched, so it needn't be the lowest form, and a real wire might reconstruct or break up. r²SCAN's relaxation has 0.1 eV of smearing, and k-points that span 40 Å or more. With those it also tried a start with parallel moments and one with mixed signs, and larger moments where a start didn't settle. The cell is 0.122 eV lower with moments, so it was relaxed again with them, and the other methods start from those. Each method's final run also started from larger moments, whose state is taken, with no further relaxation, if it's over 3 meV lower. r²SCAN was also searched again with its final run's settings, from parallel and mixed moments, and the lowest settled state is taken if it's over 3 meV lower, in that method alone and with no further relaxation. Another magnetic order may be lower still.", "tests": "Our sums gave free electrons' exact conductance within 1% in one, two and three dimensions, but they can miscount at a node or a small gap, usually upwards, unless the mesh there is very fine. Several metals' bulk conductances are within about 1% of those that a second code, our DFT code, gave by another method, and CoSi's and CuAl2's within 3%. A finer mesh moved most tested bulks' by at most about 1%. In six wires, of Cu, Ru, Mo, NiAl, CoSi and NbAs, a cutoff of 600 eV, 5 Å more vacuum or denser k-points in the self-consistent run moved r²SCAN's conductance by at most 1.3%, its excess energy by 0.2% and its work function by 0.09 eV (2%). Two other settings matter more. ", "lab_check": "The conductance hasn't been checked against measurements. The work functions missed our check, on 24 clean faces of ten elements, in films of 1.5 nm or more, against Derry, Kern and Worth's recommended values (as arXiv:1902.07811 quotes them). On average r²SCAN's were 0.28 eV (5.9%) off, PBEsol's 0.20 eV (4.2%) and RPBE's 0.41 eV (8.7%), mostly too low, where our mark was 5%. Their changes between faces were 38 to 43% off, against a mark of 35%, though about 89% had the right sign.", "doubts": ["Some of these results are doubtful; see the notes after them."], "results": {"r²SCAN": {"ballistic_conductance_along": {"[0001]": {"in_quanta_of_2e2_over_h": 9.63, "per_area_of_the_cross_section_per_fOhm_m2": 0.956, "the_bulk's_per_fOhm_m2": 1.44, "over_the_bulk's": 0.665, "quanta_with_the_chemical_potential_shifted_by_eV": {"-0.2": 11.9, "-0.1": 8.45, "+0.1": 9.86, "+0.2": 11.0}, "percent_in_the_up_spin": 53, "conductivity_over_the_bulk's_if_all_states_had_one_lifetime": 0.284}}, "the_bulk's_density_of_states": 0.577, "work_function_eV": 4.94, "excess_energy_eV_per_atom": 1.476, "excess_energy_per_nominal_surface_J_m2": 4.2, "moments_in_the_atoms'_spheres_muB": {"least": -0.1, "most": 0.72, "sum": 3.42}}, "PBEsol": {"lengths_scaled_by": 0.9967, "ballistic_conductance_along": {"[0001]": {"in_quanta_of_2e2_over_h": 10.4, "per_area_of_the_cross_section_per_fOhm_m2": 1.04, "the_bulk's_per_fOhm_m2": 1.45, "over_the_bulk's": 0.72, "quanta_with_the_chemical_potential_shifted_by_eV": {"-0.2": 7.88, "-0.1": 10.6, "+0.1": 13.0, "+0.2": 13.2}, "conductivity_over_the_bulk's_if_all_states_had_one_lifetime": 0.273}}, "density_of_states_at_the_chemical_potential_per_eV_and_atom_of_the_conductor": 1.15, "the_bulk's_density_of_states": 0.59, "work_function_eV": 4.98, "excess_energy_eV_per_atom": 1.537, "excess_energy_per_nominal_surface_J_m2": 4.4, "moments_in_the_atoms'_spheres_muB": "none"}, "RPBE": {"lengths_scaled_by": 1.0085, "ballistic_conductance_along": {"[0001]": {"in_quanta_of_2e2_over_h": 10.5, "per_area_of_the_cross_section_per_fOhm_m2": 1.02, "the_bulk's_per_fOhm_m2": 1.41, "over_the_bulk's": 0.721, "quanta_with_the_chemical_potential_shifted_by_eV": {"-0.2": 7.87, "-0.1": 10.3, "+0.1": 13.0, "+0.2": 12.9}, "conductivity_over_the_bulk's_if_all_states_had_one_lifetime": 0.278}}, "density_of_states_at_the_chemical_potential_per_eV_and_atom_of_the_conductor": 1.2, "the_bulk's_density_of_states": 0.629, "work_function_eV": 4.75, "excess_energy_eV_per_atom": 1.307, "excess_energy_per_nominal_surface_J_m2": 3.65, "moments_in_the_atoms'_spheres_muB": "none"}, "PBEsol+SOC": {"lengths_scaled_by": 0.9967, "ballistic_conductance_along": {"[0001]": {"in_quanta_of_2e2_over_h": 9.65, "per_area_of_the_cross_section_per_fOhm_m2": 0.965, "the_bulk's_per_fOhm_m2": 1.39, "over_the_bulk's": 0.693, "quanta_with_the_chemical_potential_shifted_by_eV": {"-0.2": 7.98, "-0.1": 7.54, "+0.1": 10.5, "+0.2": 8.97}, "conductivity_over_the_bulk's_if_all_states_had_one_lifetime": 0.248}}, "density_of_states_at_the_chemical_potential_per_eV_and_atom_of_the_conductor": 1.34, "the_bulk's_density_of_states": 0.603}}, "agreement_on_the_conductance_per_area": {"[0001]": {"range_across_methods_as_percent_of_their_mean": 9, "it_is": "below the bulk's in every method"}}, "inside_the_wire": {"about": "In r²SCAN. The shares of the conductance along [0001] weigh each state by its projections on the atoms' spheres, which favour d orbitals.", "a_bond_joins_atoms_of_the_ideal_cut_within_A": 3.21, "percent_of_the_bulk's_bonds_lost": 25, "mean_change_in_a_bond's_length_percent": -1.8, "widest_distance_across_between_nuclei_A": 8.0, "percent_of_atoms_that_lost_a_bond": 75, "percent_of_the_conductance_on_those": 79}, "structure_in_r²SCAN": {"repeat_A": [[4.3192, 0.0, 0.0]], "currents'_directions": {"[0001]": [1.0, 0.0, 0.0]}, "atoms_A": [["Os", 3.234, 6.222, 9.201], ["Os", 1.075, 6.218, 7.598], ["Os", 1.075, 4.876, 9.984], ["Os", 3.234, 3.486, 9.186], ["Os", 3.234, 4.867, 6.824], ["Os", 1.075, 3.481, 7.629], ["Os", 3.235, 7.674, 6.926], ["Os", 3.235, 4.73, 11.581], ["Os", 1.074, 2.18, 10.119], ["Os", 1.074, 4.712, 5.227], ["Os", 1.074, 7.683, 9.865], ["Os", 3.235, 2.17, 6.704], ["Os", 1.076, 3.669, 12.279], ["Os", 1.075, 7.361, 5.291], ["Os", 3.234, 6.281, 4.672], ["Os", 3.233, 2.115, 11.387], ["Os", 3.234, 8.814, 9.288], ["Os", 3.235, 7.379, 11.501], ["Os", 1.076, 8.809, 7.496], ["Os", 1.075, 6.302, 12.127], ["Os", 3.234, 0.915, 9.038], ["Os", 3.234, 3.646, 4.536], ["Os", 1.075, 0.911, 7.793], ["Os", 1.076, 2.097, 5.436]], "their_moments_muB": [-0.01, -0.01, -0.01, -0.01, -0.01, -0.01, -0.04, -0.04, -0.04, -0.04, -0.04, -0.04, 0.7, -0.09, -0.09, 0.7, 0.7, -0.09, 0.7, -0.09, -0.09, 0.7, -0.09, 0.7]}, "notes_on_the_results": {"doubts": ["It has moments in r²SCAN, unlike the bulk in these runs. r²SCAN tends to overestimate a metal's moments, so they may be too large or spurious.", "The methods differ by over half on the largest moment, which is part of their spread."]}, "run_times": ["r²SCAN relaxation of a bulk crystal, in VASP, 2 runs (2 atoms): 18 to 80 s each on 16 vCPUs (AMD EPYC, Intel Xeon).", "r²SCAN bands of a bulk crystal, in VASP (2 atoms): 145 s on 16 vCPUs (AMD EPYC).", "PBEsol relaxation of a bulk crystal, in VASP, 2 runs (2 atoms): 9 to 31 s each on 16 vCPUs (AMD EPYC, Intel Xeon).", "PBEsol bands of a bulk crystal, in VASP (2 atoms): 44 s on 16 vCPUs (Intel Xeon).", "RPBE relaxation of a bulk crystal, in VASP, 2 runs (2 atoms): 13 to 30 s each on 16 vCPUs (AMD EPYC, Intel Xeon).", "RPBE bands of a bulk crystal, in VASP (2 atoms): 77 s on 16 vCPUs (AMD EPYC).", "PBEsol bands with spin–orbit coupling of a bulk crystal, in VASP (2 atoms): 180 s on 16 vCPUs (Intel Xeon).", "PBEsol relaxation of a wire, in VASP, 2 runs (24 atoms): 171 to 896 s each on 32 vCPUs (AMD EPYC, Intel Xeon).", "r²SCAN relaxation of a wire, in VASP, 2 runs (24 atoms): 616 to 949 s each on 32 vCPUs (AMD EPYC, Intel Xeon).", "r²SCAN single point of a wire, in VASP, 6 runs (24 atoms): 1,346 to 4,951 s each on 32 vCPUs (AMD EPYC, Intel Xeon).", "r²SCAN bands of a wire, in VASP (24 atoms): 3,821 s on 32 vCPUs (AMD EPYC).", "r²SCAN single point of a bulk crystal, in VASP (2 atoms): 27 s on 16 vCPUs (Intel Xeon).", "PBEsol bands of a wire, in VASP (24 atoms): 2,432 s on 32 vCPUs (AMD EPYC).", "PBEsol single point of a wire, in VASP (24 atoms): 363 s on 32 vCPUs (AMD EPYC).", "PBEsol single point of a bulk crystal, in VASP (2 atoms): 14 s on 16 vCPUs (AMD EPYC).", "RPBE bands of a wire, in VASP (24 atoms): 1,702 s on 32 vCPUs (AMD EPYC).", "RPBE single point of a wire, in VASP (24 atoms): 418 s on 32 vCPUs (AMD EPYC).", "RPBE single point of a bulk crystal, in VASP (2 atoms): 16 s on 16 vCPUs (AMD EPYC).", "PBEsol bands with spin–orbit coupling of a wire, in VASP (24 atoms): 4,448 s on 32 vCPUs (AMD EPYC)."]}